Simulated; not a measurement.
{"formula": "Ba6ZrS8", "space_group": "Fm-3m", "property": "lattice thermal conductivity", "of": {"temperature_K": 300}, "method": {"name": "the phonons' Boltzmann equation with three-phonon, four-phonon and isotope scattering, and wave-like tunnelling between branches, on forces from r²SCAN+rVV10", "program": "The DFT code, phono3py 4.13 and FourPhonon 1.3, with our own scripts for the force constants", "known_error": "In our test of r²SCAN near 300 K on 44 crystals that are bonded in three dimensions, it lay typically 13% above single crystals' measured values and 50% above polycrystals', and one in ten was off by a factor of 2."}, "notes": ["The crystal is taken as perfectly ordered, and any mixing of its elements on one kind of site, as in a solid solution, would usually lower the conductivity, and greatly if their masses differ widely.", "The conductivity is a mean over directions, for the perfect lattice as it is at 0 K, whether or not that survives to this temperature.", "The force constants were fitted to the forces in 42 randomly displaced supercells, with Born charges found by perturbation theory with r²SCAN.", "The strongest bonds set the cubic forces' share, which says little of a loosely held atom.", "The carriers' medians are weighted by the heat that each mode carries, and that of the free path needn't be the product of the other two. These medians follow whichever modes still carry the heat, so more scattering can raise them.", "Branches are counted from the lowest at each wavevector.", "The phonons' mesh has 729 wavevectors, and a listed mode's share of the heat is that of all its equivalent wavevectors together. The modes nearest Γ also stand for the longer waves that the mesh misses, so their shares, and those of the lowest frequencies, depend on the mesh.", "Tunnelling between branches is in the conductivity, and is left out of the shares of the heat and of the medians.", "Wavevectors q are in the reciprocal axes of the conventional cell.", "The remaining notes are on the crystal's structure and ground state.", "The gap in r²SCAN+rVV10 is typically 20 to 30% too narrow, by our tests."], "structure": {"cell": {"a": 12.519}, "sites": [["Ba", "24d", 0, 0.25, 0.25], ["Zr", "4a", 0, 0, 0], ["S", "8c", 0.25, 0.25, 0.25], ["S", "24e", 0.2103, 0, 0]], "relaxed_in": "r²SCAN+rVV10", "starting_structure": "a calculated one, made by putting other elements into a structure from the Materials Project or the Crystallography Open Database and relaxing it with the learned potential PET-OMat"}, "values": {"conductivity_W_per_m_K": 2.7, "isotopically_pure_conductivity_W_per_m_K": 2.7, "conductivity_in_100_nm_grains_W_per_m_K": 1.5, "frequency_below_which_heat_is_carried_in_100_nm_grains_cm-1": {"50%": 44, "90%": 107}, "percent_of_heat_by_the_lowest_three_branches_in_100_nm_grains": 60, "lattice_thermal_diffusivity_mm2_per_s": 2.2, "isochoric_heat_capacity_MJ_per_m3_K": 1.2, "heat_carriers": {"median_free_path_nm": 81, "median_speed_km_per_s": 2.1, "median_lifetime_ps": 30, "percent_of_heat_capacity_that_carries_half_the_heat": 0.54}, "frequency_below_which_heat_is_carried_cm-1": {"50%": 29, "90%": 84}, "percent_of_heat_by_frequency_cm-1": {"0 to 20": 21, "20 to 40": 42, "40 to 60": 17, "60 to 80": 9, "80 to 100": 5, "100 to 120": 3, "over 120": 4}, "percent_of_heat_by_branch": {"1": 32, "2": 23, "3": 21, "4": 3, "5": 2, "6": 5, "7 to 45": 14}, "modes_that_carry_the_most_heat": [{"branch": 3, "at": "q = (1/9, 1/9, 1/9)", "equivalent_wavevectors": 8, "frequency_cm-1": 22, "speed_km_per_s": 4.2, "lifetime_ps": 91, "percent_of_heat": 10.5}, {"branch": 1, "at": "q = (2/9, 2/9, 0)", "equivalent_wavevectors": 12, "frequency_cm-1": 18, "speed_km_per_s": 2.1, "lifetime_ps": 170, "percent_of_heat": 5.9}, {"branch": 1, "at": "q = (2/9, 0, 0)", "equivalent_wavevectors": 6, "frequency_cm-1": 13, "speed_km_per_s": 2.1, "lifetime_ps": 240, "percent_of_heat": 5.0}, {"branch": 2, "at": "q = (2/9, 0, 0)", "equivalent_wavevectors": 6, "frequency_cm-1": 13, "speed_km_per_s": 2.1, "lifetime_ps": 240, "percent_of_heat": 5.0}, {"branch": 2, "at": "q = (1/3, 1/9, 1/9)", "equivalent_wavevectors": 24, "frequency_cm-1": 24, "speed_km_per_s": 2.7, "lifetime_ps": 38, "percent_of_heat": 3.9}, {"branch": 1, "at": "q = (4/9, 2/9, 0)", "equivalent_wavevectors": 24, "frequency_cm-1": 28, "speed_km_per_s": 1.9, "lifetime_ps": 85, "percent_of_heat": 3.9}, {"branch": 3, "at": "q = (1/3, 1/9, 1/9)", "equivalent_wavevectors": 24, "frequency_cm-1": 44, "speed_km_per_s": 4.2, "lifetime_ps": 12, "percent_of_heat": 3.1}, {"branch": 1, "at": "q = (1/3, 1/9, 1/9)", "equivalent_wavevectors": 24, "frequency_cm-1": 23, "speed_km_per_s": 2.3, "lifetime_ps": 36, "percent_of_heat": 2.7}], "heat_capacity_weighted_anharmonic_linewidth_percent_of_frequency": 2.6, "cubic_forces_at_classical_thermal_displacements_percent_of_harmonic": 19, "four_phonon_percent_of_heat_carrying_phonons_scattering": 5, "tunnelling_percent_of_conductivity": 6}, "ground_state": {"method": "r²SCAN+rVV10", "program": "dft", "energy_above_hull_meV_per_atom": 46, "magnetic_order": "none"}, "notes_on_the_results": {"notes": ["The conductivity would be 5% higher without four-phonon scattering, and unchanged in the relaxation-time approximation.", "Our own correction for the longest sound waves, which phono3py's mesh samples poorly, gives 14% of the conductivity.", "The grains' walls are taken to scatter every phonon. The conductivity in grains includes 0.15 W/(m K) of tunnelling, which was calculated again with the walls' scattering added to the modes' widths.", "Tunnelling isn't calculated again for the mean values without four-phonon scattering and with one isotope of each element, but is held at 0.15 W/(m K).", "By the fitted force constants, the lowest optical mode at Γ is 50 cm⁻¹, with 93% of its kinetic energy on Ba; and the lowest mode of the waves that double the cell, at X, is 36 cm⁻¹, with 86% of its kinetic energy on Ba and 14% on S. Under 40 cm⁻¹ the fit can be off by tens of cm⁻¹, and can hide a weak instability. A mode can be low because its atoms are heavy, so these shares needn't show which atom is held most loosely.", "A separate calculation of its harmonic spectrum, by frozen waves, found no imaginary mode at its own wavevectors."]}, "run_times": {"this_property": ["Drawing of randomly displaced supercells: 1 s on 4 vCPUs (AMD EPYC).", "r²SCAN+rVV10 single point, 46 runs: from 9 s (45 atoms, 4 k-points) to 46 s (75 atoms, 9 k-points) on 16 vCPUs (AMD EPYC), summing to 14 min.", "r²SCAN DFPT permittivity and Born charges with their ground state (15 atoms, 3×3×3 k-mesh, further k-points of its own for the field's response): 12 s on 16 vCPUs (AMD EPYC).", "phono3py and FourPhonon, phonon Boltzmann transport with three-phonon scattering and randomly sampled four-phonon processes, after a fit of force constants to given forces (15 atoms, 729 three-phonon q-points): 91 s on 16 vCPUs (AMD EPYC).", "Together these used 4.2 vCPU-hours."]}}